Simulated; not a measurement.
{"formula": "CsAgDyCl5", "space_group": "C2/c", "property": "band gap", "method": {"name": "HSE06, without phonons or spin–orbit coupling", "program": "our DFT code"}, "notes": ["Real 4f levels can lie within the gap, and absorb light below it.", "The remaining notes are on the crystal's structure and ground state.", "Dy is calculated as trivalent, with its 4f electrons held in the core, so their moment and levels are left out. Its PAW file is pslibrary's, regenerated with an added f projector that was set by agreement with VASP."], "values": {"band_gap_eV": 4.8, "gap_type": "direct", "valence_top_at": "Γ", "conduction_bottom_at": "Γ", "least_direct_gap_eV": 4.8}, "structure": {"cell": {"a": 8.486, "b": 12.283, "c": 9.925, "beta": 106.17}, "sites": [["Cs", "4e", 0, 0.3491, 0.25], ["Ag", "4e", 0, 0.6723, 0.25], ["Dy", "4a", 0, 0, 0], ["Cl", "4e", 0, 0.0705, 0.25], ["Cl", "8f", 0.0984, 0.1961, 0.5866], ["Cl", "8f", 0.1932, 0.4352, 0.9557]], "relaxed_in": "r²SCAN+rVV10", "starting_structure": "a calculated one from the Alexandria database"}, "ground_state": {"method": "r²SCAN+rVV10", "program": "our DFT code", "energy_above_hull_meV_per_atom": 61, "band_gap_eV": 3.76, "magnetic_order_without_4f_moments": "none"}, "notes_on_the_results": {"on_the_method": {"known_error": "In our tests on ten ionic halides to which it gave 4 to 6 eV, HSE06 was 1.1 to 2.6 eV narrower than the measured band gap."}}, "run_times": {"this_property": ["Our DFT code, HSE06 single point with band energies (16 atoms, 12 k-points, bands at 4 k-points): 10 min on 16 vCPUs (Intel Xeon)."]}}